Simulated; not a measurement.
{"formula": "Sc2NiPdSb2", "space_group": "Pm", "property": "refractive index and optical absorption", "method": {"name": "r²SCAN with spin–orbit coupling, by independent particles, with the shift that would give HSE06's gap without the coupling, and without excitons, local fields or phonons", "program": "dft", "known_error": "In our tests it missed 15 measured gaps of compounds of Tl, Pb or Bi by 0.4 eV on average, mostly too low, and eight refractive indices were 4% too high."}, "notes": ["Each transition is smeared by 0.1 eV, which limits how well an onset is placed.", "The onsets share the error of HSE06's gap. In our tests on eight compounds of Cr, Fe, Co or Ni without moments, HSE06's gap was always wider than the measured one, by 0.5 to 2.3 eV, about as much as it lay above plain r²SCAN's."], "caution": "Some of these results are doubtful; see the notes after them.", "values": {"refractive_index_at_long_wavelengths": 4.06, "electronic_permittivity": 16.5, "refractive_index_at_589_nm": 4.63, "refractive_index_at_589_nm_by_polarisation": {"at 28° from c": 4.6, "at 18° from a": 4.64, "along b": 4.65}, "birefringence_at_long_wavelengths": 0.017, "birefringence_at_589_nm": 0.055, "abbe_number": null, "onset_of_direct_absorption_at_1_per_μm_eV": 1.15, "onset_above_band_gap_eV": 0.95, "onset_of_direct_absorption_at_10_per_μm_eV": 1.36, "direct_absorption_at_589_nm_per_μm": 33, "efficiency_of_an_ideal_solar_cell_0.5_μm_thick_by_direct_absorption_percent": 0.7}, "structure": {"cell": {"a": 7.622, "b": 4.387, "c": 14.574, "beta": 99.81}, "sites": [["Sc", "1a", 0, 0, 0], ["Sc", "1a", 0.2441, 0, 0.751], ["Sc", "1a", 0.4924, 0, 0.502], ["Sc", "1a", 0.7467, 0, 0.2447], ["Sc", "1b", 0.0031, 0.5, 0.5034], ["Sc", "1b", 0.2461, 0.5, 0.2447], ["Sc", "1b", 0.5013, 0.5, 0.0024], ["Sc", "1b", 0.7577, 0.5, 0.7551], ["Ni", "1a", 0.1854, 0, 0.5652], ["Ni", "1a", 0.6874, 0, 0.0619], ["Ni", "1a", 0.9401, 0, 0.8156], ["Ni", "1b", 0.1864, 0.5, 0.0612], ["Pd", "1a", 0.4327, 0, 0.3095], ["Pd", "1b", 0.4369, 0.5, 0.8143], ["Pd", "1b", 0.6864, 0.5, 0.566], ["Pd", "1b", 0.9363, 0.5, 0.3103], ["Sb", "1a", 0.1238, 0, 0.3809], ["Sb", "1a", 0.3713, 0, 0.1183], ["Sb", "1a", 0.6349, 0, 0.879], ["Sb", "1a", 0.8832, 0, 0.631], ["Sb", "1b", 0.119, 0.5, 0.8784], ["Sb", "1b", 0.3644, 0.5, 0.6245], ["Sb", "1b", 0.6236, 0.5, 0.3756], ["Sb", "1b", 0.8731, 0.5, 0.1191]], "relaxed_in": "r²SCAN", "starting_structure": "a calculated one from the Open Quantum Materials Database"}, "ground_state": {"method": "r²SCAN", "program": "dft", "energy_above_hull_meV_per_atom": 11, "magnetic_order": "none"}, "notes_on_the_results": {"notes": ["Every transition is moved up by 0.09 eV, which without the coupling would make the least direct gap 0.34 eV, as in HSE06. The coupling narrows r²SCAN's least direct gap by 0.04 eV, to 0.22 eV, which the shift makes 0.31 eV. It narrows r²SCAN's band gap by 0.04 eV, and the same change turns the 0.24 eV in HSE06 into 0.20 eV.", "Direct absorption that is under 1 per μm, but can still matter in a thick piece, begins at the least direct gap of 0.31 eV.", "The polarisations' onsets lie close together: their spread, from where one reaches 1 per μm to where all do, is 0.02 eV.", "Up to 7 eV, the mean ε₂, smoothed by 0.1 eV, has peaks of 18 at 2.5 eV and 15 at 4.5 eV.", "Light of 589 nm lies above the direct gap, so the index there is the real part of a complex one, which we haven't tested and which can change fast with the wavelength. The mean index doesn't rise from 656 nm to 486, where it is 4.57 and 4.09, so it has no Abbe number.", "Sunlight (AM1.5G) offers 69.0 mA/cm² above the band gap of 0.20 eV, of which a film 500 nm thick on a mirror, with no reflection at its front, absorbs 44.3 by direct transitions. With only the radiative loss of a perfect absorber with that gap, a film's efficiency would be 0.7%.", "Without the coupling, by the same functional and shift, absorption would reach 1 per μm at 1.19 eV, which is 0.95 eV above its band gap of 0.24 eV; at 589 nm the absorption would be 34 per μm and the index 4.65; a film's efficiency would be 1.3%.", "The coupling could be strong enough here to have inverted the bands, which this crystal's symmetry wouldn't show. If it has, this isn't an ordinary insulator's spectrum.", "The remaining notes are on the crystal's structure and ground state.", "The ground state's band edges weren't searched for again with spin–orbit coupling, so its gap with that may be too wide.", "Without spin–orbit coupling, a narrow gap in r²SCAN of a compound of Sb, Te, Hg or Tl can be too wide as well as too narrow."]}, "run_times": {"this_property": ["r²SCAN single point (24 atoms, 24 k-points): 37 s on 4 vCPUs (AMD EPYC).", "HSE06 single point with band energies, 2 runs (24 atoms, 32 k-points): 65 s (bands at 3 k-points) and 95 s (bands at 5 k-points) on 32 vCPUs (AMD EPYC).", "r²SCAN+SOC single point with band energies (24 atoms, 36 k-points, with a search for the band edges over many further k-points): 66 s on 16 vCPUs (AMD EPYC).", "r²SCAN+SOC ground state and band symmetries (24 atoms, 48 k-points): 15 min on 16 vCPUs (AMD EPYC).", "r²SCAN+SOC single point with independent-particle optics (24 atoms, 40 k-points, 320-point k-mesh for the optics, 698 bands): 20 min on 16 vCPUs (AMD EPYC).", "r²SCAN single point with independent-particle optics, 2 runs (24 atoms, 349 bands): 2.2 min (64 k-points, k·p interpolation between the k-points) and 2.5 min (40 k-points, 320-point k-mesh for the optics) on 16 vCPUs (AMD EPYC).", "Together these used 12 vCPU-hours."]}}